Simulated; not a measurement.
{"material": "amorphous SiO₂/largely crystalline HfO₂ with an oxide layer of 50% Ge and 50% Sr, at 3.6×10¹⁴ cations/cm²", "family": "thinner and thicker dipole layers between amorphous silica and largely crystalline hafnia", "design": {"dopant": "Sr", "codopant": "Ge", "share": 50, "cations": 4}, "added_cations_1e14_per_cm2": {"Ge": 1.81, "Sr": 1.81}, "method": "Learned potentials made this structure. NEP89 quenched the two films, and PET-MAD relaxed them, and then, with every mass set to 25 u, melted the middle of the stack at 5000 K, held it at 3200 K for 4.5 ps, cooled it to 1400 K in 9 ps and then to 100 K, and relaxed it. r²SCAN at 500 eV (PAW, Γ point, dipole correction) then relaxed it for up to 12 steps, towards 0.12 eV/Å. Atoms tagged 0 stayed where the potentials put them, and those tagged 2 moved as one body. The undoped stacks' and crystalline oxides' values were calculated beforehand in the DFT code, with the same PAW files. A threshold shift is the vacuum step of a blank, which is the same stack with a layer of HfO₂, less this stack's. The blank's layer has as many cations as this one. What HSE06 adds to the blank is taken from a blank with eight. No cell was tested for whether bonds still join the silica to the hafnia.", "check_against_measurements": "At this dose the method failed its check. With La, Al and Y, mean shifts from the blank were 0.165 V off, where predicting no shift gives 0.166, though the three came out in the measured order. From the stack with no layer, which wasn't the check's zero, they were 0.05 V off. The measured values were interpolated or scaled from other doses, and the other elements and quantities are unchecked at this one. No measured shift was compared for Ge. Measured with Sr alone, in other stacks: the most negative of five caps of unknown dose (Kirsch et al., Applied Physics Letters, 2008), whose shifts were 0.25 to 0.6 V in size (Sivasubramani et al., VLSI Symposium 2007).", "limits": "There is no silicon channel, gate metal or fixed charge, and the layer was put at the interface by hand. The potentials have no explicit long-range electrostatics. PET-MAD's energies favour large dipoles more than r²SCAN's do, so it probably exaggerates differences between layers. The slab's free faces can set its gap. The melt's height is fixed by an assumed volume for each oxide, which the added thickness mostly repeats.", "note": "This is one small glass. Its step scatters from glass to glass by 0.6 to 1.2 V, depending on the layer, so only the mean of many is a prediction. A state's shares are as the DFT code divides it among the atoms, and another division would give other shares.", "zero_of_the_shifts": "The blank only adds HfO₂ to HfO₂, which should shift nothing, yet its vacuum step lies 0.21 ± 0.05 V from that of the stack with no layer, for an unknown cause. So the zero of these shifts is unsure by about that much, and those from the blank were mostly more negative than the measured ones.", "threshold_shift_of_all_cells_V": {"mean": -0.44, "standard_error": 0.072, "cells": 128, "mean_from_the_stack_with_no_layer": -0.226}, "r2SCAN": {"vacuum_step_hafnia_less_silica_eV": -2.08, "slab_gap_eV": 3.853, "highest_filled_state_shares": {"O": 0.94, "Si": 0.0, "Hf": 0.01, "Ge": 0.04, "Sr": 0.01}, "lowest_empty_state_shares": {"O": 0.4, "Si": 0.0, "Hf": 0.6, "Ge": 0.0, "Sr": 0.0}, "threshold_shift_V": -0.236, "largest_force_left_eV_per_angstrom": 0.108, "dopants": {"Ge": {"effective_coordination_number": 3.91, "oxygen_bond_angstrom": 1.751, "share_of_its_oxygens_on_Si": 0.62, "share_of_its_oxygens_on_Hf": 0.25}, "Sr": {"effective_coordination_number": 5.73, "oxygen_bond_angstrom": 2.636, "share_of_its_oxygens_on_Si": 0.62, "share_of_its_oxygens_on_Hf": 0.38}}, "Si_O_Si_bridges": 45, "oxygens_on_one_Si": 7, "O_O_bonds": 0}, "structure_from_the_learned_potentials": {"cell_angstrom": [10.5, 10.5, 28.0], "elements": "O O Si O Si O O O O O Si Si O O O O O O O Si O O Si O O O O O Si O O O O Si O Si O Si O O Si O O O Si O O O Si O Si Si Si Si Si O O O O O O O O O Si Si Si Si O Si O Si Hf O O O Hf Hf O O O O O O Hf Hf O O O O O O O O O O O O O O O Hf Hf O O Hf Hf O O Hf Hf O O O Hf O O Hf Hf Hf O Hf O O O O O Hf O O Hf Hf O Hf O O O O Hf Hf O O Hf Hf O O Ge O O O Sr Ge Sr O", "tags": "0001001101111000001110110011010100000101011001001011111111001111100000001122122121212221211112212222221121111222212211221121211222112111121211121111111111", "positions_angstrom": [[3.497, 2.172, 6.308], [4.709, 10.22, 8.635], [0.591, 2.062, 8.67], [7.611, 2.67, 9.468], [2.102, 1.363, 6.318], [1.678, 7.81, 5.21], [0.704, 2.35, 10.282], [3.716, 1.434, 10.472], [9.574, 1.588, 8.326], [8.416, 0.485, 10.579], [6.714, 3.962, 9.79], [0.304, 6.232, 11.72], [5.393, 3.496, 10.637], [1.025, 2.388, 5.653], [9.637, 4.157, 6.401], [4.038, 8.484, 5.862], [7.383, 0.137, 8.277], [5.687, 0.768, 6.468], [4.746, 6.368, 10.629], [4.026, 3.057, 9.846], [10.36, 6.072, 10.172], [10.448, 8.305, 8.943], [4.366, 10.466, 10.241], [7.153, 5.043, 10.953], [1.365, 6.654, 7.591], [8.922, 6.267, 8.022], [8.249, 7.65, 10.209], [2.342, 7.188, 9.701], [2.509, 8.99, 5.968], [9.423, 6.806, 12.45], [2.26, 10.498, 5.443], [3.3, 9.387, 10.934], [4.19, 7.248, 8.239], [8.236, 1.189, 9.145], [9.948, 6.637, 5.676], [6.011, 10.142, 7.61], [7.526, 5.428, 5.982], [3.685, 6.222, 9.386], [5.747, 3.474, 6.383], [7.951, 9.158, 12.328], [4.978, 2.168, 6.923], [1.39, 7.435, 12.042], [0.699, 4.656, 12.006], [4.911, 2.234, 8.566], [9.001, 5.64, 6.53], [6.704, 7.074, 12.34], [5.216, 6.1, 6.343], [1.629, 1.094, 7.867], [1.395, 3.253, 11.472], [0.963, 3.523, 8.03], [5.88, 5.837, 11.662], [9.449, 7.063, 9.295], [7.322, 0.007, 11.661], [2.512, 8.649, 12.203], [8.144, 7.62, 11.836], [3.671, 4.623, 8.98], [2.906, 3.621, 11.054], [1.571, 2.25, 12.774], [6.573, 4.87, 8.436], [2.074, 9.091, 7.521], [7.241, 1.012, 12.946], [5.812, 10.316, 11.07], [9.784, 0.662, 13.283], [3.7, 7.941, 13.097], [8.405, 0.879, 14.13], [6.244, 4.941, 6.829], [4.938, 7.596, 6.871], [1.471, 7.997, 8.516], [6.199, 8.6, 7.143], [1.042, 6.544, 5.992], [1.518, 5.007, 5.708], [0.704, 3.779, 6.428], [9.82, 9.017, 18.662], [2.876, 5.327, 17.162], [6.354, 6.532, 20.974], [9.854, 4.009, 20.784], [6.209, 3.859, 18.611], [8.104, 5.417, 21.266], [8.099, 9.296, 22.72], [8.09, 10.328, 18.999], [6.354, 4.008, 20.783], [8.114, 4.848, 19.05], [2.853, 6.532, 20.976], [1.033, 10.441, 19.087], [4.603, 5.418, 21.266], [1.102, 0.169, 21.252], [8.107, 6.857, 22.786], [6.334, 5.185, 17.156], [9.852, 1.289, 20.966], [2.859, 0.234, 17.295], [9.822, 7.582, 17.12], [1.387, 2.816, 18.205], [4.603, 7.926, 18.717], [4.601, 9.297, 22.724], [4.603, 6.856, 22.79], [4.791, 6.968, 15.25], [6.35, 9.26, 20.771], [4.601, 4.043, 22.735], [9.853, 6.534, 20.964], [4.601, 1.601, 22.781], [9.854, 9.263, 20.769], [6.354, 8.007, 22.357], [4.625, 6.57, 17.215], [8.13, 7.722, 19.059], [2.853, 9.258, 20.77], [8.135, 6.408, 17.563], [10.015, 3.836, 18.603], [1.108, 5.232, 19.133], [6.238, 10.23, 17.016], [1.102, 5.417, 21.265], [9.854, 8.005, 22.351], [1.104, 4.043, 22.737], [1.102, 1.601, 22.783], [2.7, 5.166, 14.196], [2.853, 8.006, 22.357], [2.852, 1.284, 20.965], [9.902, 10.24, 17.042], [4.762, 1.131, 17.175], [9.853, 2.75, 22.364], [6.353, 2.75, 22.363], [9.904, 5.144, 17.148], [0.924, 1.054, 17.254], [8.102, 4.043, 22.739], [9.527, 2.13, 17.792], [2.851, 4.008, 20.781], [4.668, 10.411, 19.119], [4.631, 5.215, 19.143], [4.601, 0.168, 21.251], [1.098, 6.856, 22.787], [6.352, 1.284, 20.968], [8.105, 0.865, 16.884], [2.883, 4.067, 18.684], [8.102, 1.601, 22.785], [2.872, 9.164, 18.616], [4.358, 2.827, 18.233], [4.666, 1.363, 15.283], [1.105, 7.919, 18.964], [1.102, 9.296, 22.723], [1.125, 6.593, 17.49], [8.103, 0.171, 21.251], [8.456, 2.043, 15.24], [6.576, 7.658, 17.059], [6.386, 9.015, 18.652], [2.853, 2.75, 22.361], [1.239, 1.21, 15.286], [1.834, 9.88, 13.054], [3.884, 6.32, 13.888], [6.71, 2.186, 17.679], [7.965, 10.15, 15.1], [2.719, 7.826, 17.031], [3.885, 3.054, 13.601], [0.973, 0.809, 13.627], [5.795, 9.235, 14.666], [5.078, 5.253, 12.962]]}, "structure_after_r2SCAN": {"cell_angstrom": [10.5, 10.5, 28.0], "elements": "O O Si O Si O O O O O Si Si O O O O O O O Si O O Si O O O O O Si O O O O Si O Si O Si O O Si O O O Si O O O Si O Si Si Si Si Si O O O O O O O O O Si Si Si Si O Si O Si Hf O O O Hf Hf O O O O O O Hf Hf O O O O O O O O O O O O O O O Hf Hf O O Hf Hf O O Hf Hf O O O Hf O O Hf Hf Hf O Hf O O O O O Hf O O Hf Hf O Hf O O O O Hf Hf O O Hf Hf O O Ge O O O Sr Ge Sr O", "tags": "0001001101111000001110110011010100000101011001001011111111001111100000001122122121212221211112212222221121111222212211221121211222112111121211121111111111", "positions_angstrom": [[3.497, 2.172, 6.308], [4.709, 10.22, 8.635], [0.591, 2.062, 8.67], [7.611, 2.658, 9.469], [2.102, 1.363, 6.318], [1.678, 7.81, 5.21], [0.701, 2.32, 10.282], [3.785, 1.425, 10.511], [9.574, 1.588, 8.326], [8.443, 0.466, 10.563], [6.729, 3.956, 9.775], [0.312, 6.178, 11.717], [5.412, 3.498, 10.632], [1.025, 2.388, 5.653], [9.637, 4.157, 6.401], [4.038, 8.484, 5.862], [7.383, 0.137, 8.277], [5.687, 0.768, 6.468], [4.788, 6.38, 10.61], [4.047, 3.057, 9.83], [10.362, 6.049, 10.17], [10.448, 8.305, 8.943], [4.392, 10.443, 10.245], [7.202, 5.033, 10.92], [1.365, 6.654, 7.591], [8.922, 6.267, 8.022], [8.258, 7.629, 10.204], [2.354, 7.192, 9.698], [2.509, 8.99, 5.968], [9.439, 6.781, 12.452], [2.26, 10.498, 5.443], [3.352, 9.348, 10.94], [4.19, 7.248, 8.239], [8.236, 1.189, 9.145], [9.948, 6.637, 5.676], [6.011, 10.142, 7.61], [7.526, 5.428, 5.982], [3.699, 6.222, 9.382], [5.747, 3.474, 6.383], [7.957, 9.129, 12.308], [4.978, 2.168, 6.923], [1.419, 7.353, 12.038], [0.684, 4.6, 12.002], [4.911, 2.234, 8.566], [9.001, 5.64, 6.53], [6.738, 7.034, 12.352], [5.216, 6.1, 6.343], [1.629, 1.094, 7.867], [1.412, 3.219, 11.464], [0.963, 3.523, 8.03], [5.924, 5.81, 11.619], [9.465, 7.05, 9.291], [7.346, -0.016, 11.633], [2.556, 8.558, 12.177], [8.171, 7.592, 11.822], [3.698, 4.628, 8.977], [2.905, 3.6, 11.004], [1.658, 2.193, 12.733], [6.573, 4.87, 8.436], [2.074, 9.091, 7.521], [7.283, 0.999, 12.906], [5.843, 10.284, 11.058], [9.845, 0.679, 13.151], [3.725, 7.814, 13.069], [8.484, 0.831, 14.04], [6.244, 4.941, 6.829], [4.938, 7.596, 6.871], [1.471, 7.997, 8.516], [6.199, 8.6, 7.143], [1.042, 6.544, 5.992], [1.518, 5.007, 5.708], [0.704, 3.779, 6.428], [9.971, 8.737, 18.49], [3.03, 5.064, 16.998], [6.512, 6.235, 20.805], [10.012, 3.712, 20.616], [6.351, 3.595, 18.445], [8.262, 5.119, 21.098], [8.258, 8.998, 22.551], [8.236, 10.052, 18.842], [6.512, 3.71, 20.614], [8.264, 4.59, 18.878], [3.011, 6.234, 20.807], [1.192, 10.153, 18.936], [4.761, 5.12, 21.097], [1.26, -0.128, 21.083], [8.265, 6.56, 22.618], [6.471, 4.905, 16.987], [10.011, 0.991, 20.797], [3.005, -0.038, 17.137], [9.967, 7.317, 16.95], [1.534, 2.56, 18.064], [4.755, 7.653, 18.558], [4.759, 8.999, 22.555], [4.762, 6.559, 22.62], [4.903, 6.723, 15.128], [6.509, 8.962, 20.602], [4.76, 3.746, 22.566], [10.012, 6.237, 20.796], [4.759, 1.304, 22.612], [10.012, 8.965, 20.6], [6.512, 7.709, 22.188], [4.775, 6.293, 17.074], [8.278, 7.443, 18.881], [3.011, 8.96, 20.601], [8.288, 6.136, 17.386], [10.172, 3.578, 18.439], [1.26, 4.972, 18.966], [6.38, 9.961, 16.845], [1.26, 5.12, 21.096], [10.012, 7.707, 22.182], [1.262, 3.746, 22.568], [1.261, 1.303, 22.614], [2.765, 4.964, 14.072], [3.011, 7.708, 22.188], [3.01, 0.986, 20.796], [10.052, 9.98, 16.899], [4.904, 0.875, 17.002], [10.011, 2.453, 22.195], [6.511, 2.452, 22.194], [10.064, 4.867, 16.978], [1.072, 0.801, 17.139], [8.26, 3.745, 22.57], [9.684, 1.854, 17.688], [3.01, 3.71, 20.612], [4.819, 10.13, 18.959], [4.78, 4.948, 18.981], [4.76, -0.13, 21.082], [1.256, 6.558, 22.618], [6.511, 0.987, 20.799], [8.252, 0.63, 16.769], [3.032, 3.806, 18.514], [8.261, 1.303, 22.616], [3.021, 8.89, 18.444], [4.501, 2.581, 18.041], [4.802, 1.191, 15.138], [1.253, 7.64, 18.791], [1.26, 8.998, 22.554], [1.271, 6.328, 17.309], [8.261, -0.127, 21.082], [8.519, 1.937, 15.202], [6.729, 7.391, 16.884], [6.529, 8.747, 18.481], [3.011, 2.452, 22.192], [1.31, 1.074, 15.196], [1.848, 9.781, 13.008], [3.913, 6.155, 13.791], [6.839, 1.899, 17.581], [8.14, 10.026, 14.95], [2.862, 7.568, 16.869], [4.093, 2.862, 13.384], [1.031, 0.742, 13.532], [6.04, 8.898, 14.528], [5.143, 5.148, 12.876]]}, "run_times": ["melt and quench of 2 cells with the learned potential PET-MAD, 64 runs (154 atoms): 1,842 to 5,367 s each on 4 vCPUs (AMD EPYC, Intel Xeon).", "r²SCAN relaxation, 128 runs (154 atoms): 109 to 813 s each on 16 vCPUs (AMD EPYC, Intel Xeon).", "HSE06 single point, 4 runs (154 atoms): 447 to 645 s each on 16 vCPUs (AMD EPYC)."]}